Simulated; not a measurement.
{"formula": "YScAu6", "space_group": "Pmm2", "property": "optical response and colour of a metal", "method": {"name": "r²SCAN", "program": "dft", "known_error": "In our tests on 21 metals, its reflectance near 633 nm missed the measured one by 4 percentage points in the median, but by 19 to 28 in copper, TiN and AuAl₂, and in an earlier test by 38 in VN."}, "notes": ["The spectrum is that of independent particles, without local fields or spin–orbit coupling. The free electrons' damping isn't calculated, but taken as 0.1 eV. The transitions between bands are smeared by 0.1 eV, and their lifetimes, which would smooth peaks and dips, are left out.", "A reflectance is a flat surface's at normal incidence, and the colour is that of its mirror reflection in daylight. They and ε are means over polarisations. The film is free-standing and has that mean ε, and the sunlight is AM1.5G. The sphere is far smaller than the wavelength, and a value for a range is a mean over photon energy.", "r²SCAN puts the filled d bands of Au too high, so any transitions from them begin too low, in a true metal by some tenths of an eV.", "The lowest plasmon is taken as the first energy at which ε₁ rises through zero with an ε₂ under 2, or under 5 if that zero is sharp. The strongest peak of energy loss can lie far higher. Over 8 eV ε₁ often grazes zero, so the plasmon can be many eV wide, and another zero could have counted. Its energy hasn't been tested against measurement."], "values": {"unscreened_plasma_energy_of_free_electrons_eV": 4.72, "least_unscreened_plasma_energy_over_polarisations_eV": 4.2, "polarisation_of_plasmon_and_onset": "along b", "lowest_plasmon_eV": 11.38, "interband_onset_eV": null, "reflectance_percent": {"450 nm": 43, "550 nm": 53, "633 nm": 60, "650 nm": 61}, "permittivity_at_633_nm": {"ε1": -5.6, "ε2": 14}, "interband_ε2": {"0.5 eV": 83, "0.75 eV": 59, "1 eV": 30, "1.25 eV": 21, "1.5 eV": 18, "2 eV": 13, "3 eV": 9.1, "5 eV": 9.0}, "plasmonic_quality_−ε1/ε2_at_633_nm": 0.39, "colour_CIELAB": {"L*": 78, "a*": 2, "b*": 10, "C*": 11}, "sunlight_absorbed_by_an_opaque_piece_percent": 38, "daylight_through_a_10_nm_film_percent": 35, "width_of_hyperbolic_range_eV": 0.0, "absorption_of_a_small_sphere_in_water_um2_per_um3": {"400 to 700 nm": 23, "700 to 1350 nm": 5.4}, "mean_interband_ε2_from_800_to_2500_nm": 40}, "structure": {"cell": {"a": 4.92, "b": 6.085, "c": 5.051}, "sites": [["Y", "1a", 0, 0, 0], ["Sc", "1d", 0.5, 0.5, 0.3133], ["Au", "1b", 0, 0.5, 0.0024], ["Au", "1c", 0.5, 0, 0.3328], ["Au", "2g", 0, 0.2637, 0.4958], ["Au", "2h", 0.5, 0.2559, 0.8218]], "relaxed_in": "r²SCAN", "starting_structure": "a calculated one from the Open Quantum Materials Database"}, "ground_state": {"method": "r²SCAN", "program": "dft", "energy_above_hull_meV_per_atom": 13, "magnetic_order": "none"}, "notes_on_the_results": {"notes": ["The free electrons' plasma energy is 4.72 eV (4.9 along a, 5.0 along b and 4.2 along c). The plasmon is given for light polarised along b, where the crystal conducts best. That polarisation's ε₁ first rises through zero at 2.98 eV, but with an ε₂ of 7.1 that is too damped to count as a plasmon. The lowest zero that is sharp, or has little loss, is the plasmon at 11.38 eV.", "For light polarised along b, the ε₂ of the transitions between bands is already over 1 at 0.3 eV, the lowest energy that is looked at, so no onset is given. A clear window, in which it stays under 1 just above the plasmon, is looked for only where the plasmon lies under 5 eV.", "At 633 nm, by axis, ε is −4.3 + 15i along a, −10 + 9.3i along b and −2.4 + 18i along c. Depending on the polarisation, it reflects 55% along a, 69% along b and 55% along c, a contrast of 14 points.", "The absorption of a small sphere of it in water has no strong, clear peak between 0.5 and 5 eV, but rises to 55 μm² per μm³ by 5 eV. The sphere's plasmon needs ε₁ near −3.5 and a small ε₂.", "From 3.98 eV to 4.94 eV, ε₁ is negative for one polarisation and positive for another, and that is the widest of several such stretches. But to count as hyperbolic it has to be larger in size than ε₂ in both, and no such range is 0.05 eV wide. Within that stretch it comes nearest at 4.56 eV, where ε is 0.44 + 9.1i along a, 1.2 + 8.3i along b and −1.2 + 10i along c."]}, "run_times": {"this_property": ["r²SCAN single point with independent-particle optics (8 atoms, 360 k-points, 180-point k-mesh for the optics, 125 bands, k·p interpolation between the k-points): 1.9 min on 4 vCPUs (AMD EPYC)."]}}